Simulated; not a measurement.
{"material": "amorphous SiO₂/largely crystalline HfO₂ with an oxide layer of 75% Th and 25% Ba", "family": "dipole layers between amorphous silica and largely crystalline hafnia", "design": {"dopant": "Th", "codopant": "Ba", "share": 25}, "added_cations_1e14_per_cm2": {"Ba": 1.81, "Th": 5.44}, "method": "Learned potentials made this structure. NEP89 quenched the two films, and PET-MAD relaxed them, and then, with every mass set to 25 u, melted the middle of the stack at 5000 K, held it at 3200 K for 4.5 ps, cooled it to 1400 K in 9 ps and then to 100 K, and relaxed it. r²SCAN at 500 eV (PAW, Γ point, dipole correction) then relaxed it for up to 12 steps, towards 0.12 eV/Å. Atoms tagged 0 stayed where the potentials put them, and those tagged 2 moved as one body. The undoped stacks' and crystalline oxides' values were calculated beforehand in the DFT code, with the same PAW files. A threshold shift is the vacuum step of a blank, which is the same stack with a layer of HfO₂, less this stack's.", "check_against_measurements": "This method missed its check: for six elements, differences between mean shifts were 0.32 V off, where 0.25 was allowed and predicting no change gives 0.44. That supports a large change's direction, and not its size. The other quantities are unchecked. No measured shift was compared for Ba. No measured shift was compared for Th.", "limits": "There is no silicon channel, gate metal or fixed charge, and the layer was put at the interface by hand. The potentials have no explicit long-range electrostatics. PET-MAD's energies favour large dipoles more than r²SCAN's do, so it probably exaggerates differences between layers. The slab's free faces can set its gap. The melt's height is fixed by an assumed volume for each oxide, which the added thickness mostly repeats.", "note": "This is one small glass. Its step scatters from glass to glass by 0.6 to 1.2 V, depending on the layer, so only the mean of many is a prediction. A state's shares are as the DFT code divides it among the atoms, and another division would give other shares.", "zero_of_the_shifts": "The blank only adds HfO₂ to HfO₂, which should shift nothing, yet its vacuum step lies 0.26 ± 0.05 V from that of the stack with no layer, for an unknown cause. So the zero of these shifts is unsure by about that much, and those from the blank were mostly more negative than the measured ones.", "threshold_shift_of_all_cells_V": {"mean": -0.793, "standard_error": 0.072, "cells": 128, "mean_from_the_stack_with_no_layer": -0.529}, "r2SCAN": {"vacuum_step_hafnia_less_silica_eV": -0.82, "slab_gap_eV": 4.203, "highest_filled_state_shares": {"Si": 0.0, "O": 0.94, "Hf": 0.02, "Th": 0.03, "Ba": 0.0}, "lowest_empty_state_shares": {"Si": 0.02, "O": 0.48, "Hf": 0.05, "Th": 0.42, "Ba": 0.03}, "threshold_shift_V": -1.021, "largest_force_left_eV_per_angstrom": 0.084, "dopants": {"Ba": {"effective_coordination_number": 5.15, "oxygen_bond_angstrom": 2.702, "share_of_its_oxygens_on_Si": 0.9, "share_of_its_oxygens_on_Hf": 0.2}, "Th": {"effective_coordination_number": 5.71, "oxygen_bond_angstrom": 2.364, "share_of_its_oxygens_on_Si": 0.28, "share_of_its_oxygens_on_Hf": 0.56}}, "Si_O_Si_bridges": 42, "oxygens_on_one_Si": 12, "O_O_bonds": 0}, "structure_from_the_learned_potentials": {"cell_angstrom": [10.5, 10.5, 30.0], "elements": "Si O O O O Si Si O O O Si O Si O O Si Si O Si Si O O O O O O O Si O O Si O O O O O O O Si O Si Si O O Si O Si O O O O Si O O O O Si O O O Si O O Si O O Si O O Si Si Si O O O O Hf O O Hf Hf O O O O O Hf O O O O O Hf O O O Hf O O O O O O Hf O O Hf Hf Hf O O O O O Hf O O Hf Hf Hf O O Hf O O Hf O O O O Hf Hf O O Hf O Hf O Hf Hf O Hf Hf O Th Th O O O O O O O Ba O O Th O Th Ba Th O Th O O O", "tags": "1111101001001000110101010100110100111100100110101001001000011110010110111121112112111211121211222122111121221212211111122222212121221122221222221111111111111111111111", "positions_angstrom": [[6.122, 4.702, 11.121], [7.334, 9.452, 12.197], [4.428, 7.519, 12.02], [1.134, 10.416, 14.132], [9.168, 6.374, 11.085], [1.683, 9.349, 5.974], [9.052, 7.077, 9.614], [3.358, 4.165, 8.57], [4.925, 0.256, 5.732], [8.456, 8.562, 9.959], [9.61, 0.079, 6.159], [5.833, 0.377, 8.199], [2.227, 0.966, 10.766], [0.012, 7.313, 8.851], [5.95, 8.423, 5.403], [5.747, 9.278, 8.469], [7.707, 2.202, 9.997], [4.633, 4.575, 11.766], [7.364, 8.308, 6.247], [5.809, 6.806, 17.766], [2.105, 6.207, 7.818], [9.66, 5.188, 13.443], [8.967, 1.576, 5.981], [0.955, 1.81, 11.414], [4.511, 8.769, 7.523], [5.474, 8.702, 9.933], [7.072, 8.589, 7.83], [4.584, 9.181, 5.929], [8.943, 2.528, 11.011], [2.884, 2.982, 12.59], [1.116, 0.447, 8.28], [2.885, 0.153, 11.969], [8.209, 4.13, 6.671], [3.106, 8.949, 5.251], [9.613, 10.454, 11.283], [2.461, 5.453, 13.212], [7.319, 0.635, 10.298], [7.154, 6.889, 16.92], [8.014, 2.541, 6.903], [8.266, 6.064, 8.571], [8.153, 9.86, 10.874], [0.682, 6.831, 7.446], [0.907, 7.991, 6.368], [3.544, 9.55, 17.281], [7.664, 8.8, 13.621], [1.533, 2.036, 8.265], [10.067, 0.295, 14.417], [8.243, 2.182, 8.475], [2.138, 4.942, 10.618], [2.145, 10.183, 7.286], [6.48, 2.259, 6.495], [9.918, 1.485, 11.765], [10.131, 0.107, 7.716], [10.202, 5.732, 6.79], [5.834, 5.607, 18.925], [7.892, 6.78, 6.078], [8.597, 5.654, 7.021], [3.987, 2.076, 7.305], [8.492, 9.428, 5.839], [7.928, 7.193, 13.384], [2.976, 4.497, 12.027], [3.674, 6.708, 9.609], [6.569, 3.353, 10.277], [5.31, 1.259, 6.936], [0.48, 10.253, 5.28], [3.324, 1.874, 9.962], [3.064, 2.584, 8.503], [1.468, 10.415, 9.761], [6.083, 6.123, 10.323], [2.675, 5.5, 9.138], [4.896, 7.271, 10.527], [8.555, 5.891, 12.551], [0.068, 6.81, 15.971], [0.483, 9.247, 17.382], [1.992, 9.312, 22.935], [0.223, 7.901, 20.839], [7.291, 9.5, 19.379], [9.066, 0.125, 19.24], [8.991, 9.312, 22.933], [3.703, 9.446, 19.436], [2.013, 6.618, 20.616], [3.743, 8.986, 24.748], [3.859, 8.017, 20.845], [3.743, 1.885, 17.125], [5.44, 0.164, 19.085], [1.988, 1.339, 22.733], [0.08, 4.129, 19.058], [2.896, 7.859, 14.88], [3.742, 0.25, 21.061], [5.492, 4.06, 22.933], [5.517, 8.081, 18.812], [8.992, 4.064, 22.937], [5.457, 6.779, 20.701], [1.623, 2.356, 15.104], [3.741, 1.293, 24.688], [0.241, 6.545, 24.698], [3.743, 10.425, 23.217], [1.623, 2.657, 18.616], [7.242, 6.544, 24.693], [1.993, 4.064, 22.932], [3.654, 2.712, 20.355], [1.953, 0.16, 19.188], [7.256, 9.747, 17.336], [5.432, 1.655, 20.548], [0.244, 3.734, 24.747], [7.212, 5.417, 21.114], [5.491, 7.84, 24.323], [0.241, 10.427, 23.218], [7.3, 4.095, 19.514], [7.24, 3.734, 24.749], [0.237, 5.419, 21.032], [0.241, 8.988, 24.747], [8.989, 1.34, 22.737], [0.236, 2.748, 20.721], [2.656, 1.332, 13.653], [4.485, 6.486, 16.942], [8.918, 5.431, 19.112], [8.998, 1.583, 20.642], [9.0, 6.775, 20.61], [8.991, 7.84, 24.324], [8.993, 6.591, 22.739], [3.743, 6.544, 24.695], [5.491, 2.588, 24.323], [5.489, 1.339, 22.737], [0.241, 1.294, 24.69], [1.94, 1.649, 20.609], [7.24, 8.985, 24.748], [0.264, 0.202, 21.103], [5.489, 6.587, 22.74], [6.59, 9.002, 14.775], [8.992, 2.589, 24.323], [1.991, 7.841, 24.327], [7.19, 2.72, 20.98], [3.782, 5.503, 21.037], [0.242, 5.179, 23.224], [5.493, 9.31, 22.931], [3.743, 5.178, 23.222], [7.242, 1.293, 24.694], [0.241, 9.348, 19.465], [7.242, 5.176, 23.222], [1.99, 6.591, 22.742], [1.992, 2.589, 24.319], [7.243, 10.427, 23.22], [3.742, 3.735, 24.747], [2.208, 7.347, 16.787], [3.61, 3.891, 18.202], [8.849, 2.887, 19.05], [5.75, 2.952, 18.854], [7.227, 7.941, 20.746], [10.429, 3.966, 17.037], [1.849, 5.38, 18.978], [2.514, 4.947, 16.347], [4.215, 0.766, 14.645], [4.974, 6.464, 14.258], [9.001, 8.154, 18.916], [7.197, 0.222, 21.031], [0.69, 4.553, 15.106], [9.646, 1.489, 13.366], [8.954, 8.321, 16.558], [1.935, 8.087, 12.579], [1.512, 1.035, 16.936], [9.849, 0.667, 15.946], [5.266, 0.14, 16.447], [9.142, 9.402, 14.158], [2.082, 8.084, 19.127], [7.221, 4.94, 12.312]]}, "structure_after_r2SCAN": {"cell_angstrom": [10.5, 10.5, 30.0], "elements": "Si O O O O Si Si O O O Si O Si O O Si Si O Si Si O O O O O O O Si O O Si O O O O O O O Si O Si Si O O Si O Si O O O O Si O O O O Si O O O Si O O Si O O Si O O Si Si Si O O O O Hf O O Hf Hf O O O O O Hf O O O O O Hf O O O Hf O O O O O O Hf O O Hf Hf Hf O O O O O Hf O O Hf Hf Hf O O Hf O O Hf O O O O Hf Hf O O Hf O Hf O Hf Hf O Hf Hf O Th Th O O O O O O O Ba O O Th O Th Ba Th O Th O O O", "tags": "1111101001001000110101010100110100111100100110101001001000011110010110111121112112111211121211222122111121221212211111122222212121221122221222221111111111111111111111", "positions_angstrom": [[6.205, 4.704, 11.132], [7.437, 9.465, 12.238], [4.476, 7.473, 11.995], [1.323, 10.397, 14.072], [9.237, 6.322, 11.068], [1.683, 9.349, 5.974], [9.064, 7.055, 9.624], [3.358, 4.165, 8.57], [4.925, 0.256, 5.732], [8.462, 8.529, 9.982], [9.61, 0.079, 6.159], [5.833, 0.377, 8.199], [2.283, 0.94, 10.746], [0.012, 7.313, 8.851], [5.95, 8.423, 5.403], [5.747, 9.278, 8.469], [7.75, 2.185, 10.012], [4.712, 4.582, 11.763], [7.364, 8.308, 6.247], [6.125, 6.802, 17.732], [2.105, 6.207, 7.818], [9.785, 5.146, 13.435], [8.967, 1.576, 5.981], [1.019, 1.806, 11.366], [4.511, 8.769, 7.523], [5.498, 8.687, 9.929], [7.072, 8.589, 7.83], [4.584, 9.181, 5.929], [9.0, 2.503, 11.01], [2.994, 2.933, 12.52], [1.116, 0.447, 8.28], [2.977, 0.122, 11.921], [8.209, 4.13, 6.671], [3.106, 8.949, 5.251], [9.681, 10.439, 11.242], [2.551, 5.388, 13.234], [7.364, 0.617, 10.302], [7.477, 6.878, 16.895], [8.014, 2.541, 6.903], [8.266, 6.064, 8.571], [8.208, 9.849, 10.88], [0.682, 6.831, 7.446], [0.907, 7.991, 6.368], [3.85, 9.511, 17.273], [7.842, 8.785, 13.627], [1.533, 2.036, 8.265], [10.266, 0.266, 14.376], [8.243, 2.182, 8.475], [2.187, 4.955, 10.64], [2.145, 10.183, 7.286], [6.48, 2.259, 6.495], [9.997, 1.461, 11.738], [10.131, 0.107, 7.716], [10.202, 5.732, 6.79], [6.134, 5.589, 18.876], [7.892, 6.78, 6.078], [8.597, 5.654, 7.021], [3.987, 2.076, 7.305], [8.492, 9.428, 5.839], [8.09, 7.184, 13.37], [3.061, 4.468, 12.017], [3.73, 6.677, 9.57], [6.63, 3.347, 10.299], [5.31, 1.259, 6.936], [0.48, 10.253, 5.28], [3.366, 1.853, 9.931], [3.064, 2.584, 8.503], [1.506, 10.399, 9.743], [6.152, 6.114, 10.316], [2.675, 5.5, 9.138], [4.942, 7.24, 10.502], [8.674, 5.851, 12.555], [0.39, 6.787, 15.941], [0.787, 9.237, 17.35], [2.291, 9.323, 22.91], [0.518, 7.896, 20.827], [7.594, 9.492, 19.362], [9.381, 0.114, 19.224], [9.29, 9.323, 22.909], [3.998, 9.438, 19.422], [2.309, 6.594, 20.592], [4.041, 8.997, 24.723], [4.185, 8.022, 20.825], [3.985, 1.884, 17.097], [5.73, 0.145, 19.06], [2.287, 1.35, 22.709], [0.382, 4.097, 19.035], [3.15, 7.867, 14.837], [4.032, 0.247, 21.039], [5.79, 4.071, 22.909], [5.832, 8.063, 18.785], [9.291, 4.075, 22.912], [5.761, 6.769, 20.671], [1.856, 2.327, 15.056], [4.04, 1.304, 24.663], [0.539, 6.556, 24.674], [4.042, 10.436, 23.192], [1.943, 2.638, 18.643], [7.54, 6.555, 24.668], [2.291, 4.075, 22.907], [3.967, 2.701, 20.335], [2.245, 0.146, 19.158], [7.564, 9.743, 17.323], [5.738, 1.648, 20.519], [0.543, 3.745, 24.722], [7.512, 5.413, 21.082], [5.79, 7.85, 24.299], [0.539, 10.438, 23.193], [7.603, 4.074, 19.494], [7.539, 3.745, 24.724], [0.54, 5.419, 21.014], [0.539, 8.998, 24.722], [9.288, 1.351, 22.712], [0.534, 2.743, 20.711], [2.877, 1.289, 13.621], [4.801, 6.509, 16.893], [9.232, 5.408, 19.09], [9.302, 1.575, 20.622], [9.299, 6.765, 20.58], [9.29, 7.851, 24.3], [9.291, 6.602, 22.715], [4.042, 6.555, 24.671], [5.79, 2.599, 24.298], [5.788, 1.35, 22.712], [0.54, 1.305, 24.665], [2.249, 1.635, 20.592], [7.538, 8.996, 24.723], [0.574, 0.195, 21.082], [5.788, 6.598, 22.715], [6.802, 9.006, 14.807], [9.29, 2.6, 24.298], [2.289, 7.852, 24.303], [7.492, 2.723, 20.966], [4.088, 5.497, 21.003], [0.541, 5.19, 23.2], [5.791, 9.321, 22.907], [4.041, 5.188, 23.198], [7.541, 1.304, 24.67], [0.549, 9.334, 19.459], [7.541, 5.187, 23.197], [2.289, 6.602, 22.718], [2.29, 2.6, 24.295], [7.542, 10.438, 23.196], [4.04, 3.746, 24.723], [2.517, 7.38, 16.773], [3.908, 3.873, 18.182], [9.147, 2.862, 19.029], [6.062, 2.93, 18.825], [7.53, 7.938, 20.724], [10.774, 3.831, 17.023], [2.153, 5.352, 18.958], [2.795, 4.976, 16.302], [4.425, 0.722, 14.614], [5.168, 6.44, 14.213], [9.308, 8.14, 18.895], [7.495, 0.225, 21.001], [0.959, 4.576, 15.085], [9.772, 1.449, 13.35], [9.251, 8.326, 16.554], [2.048, 8.061, 12.612], [1.711, 1.09, 16.935], [10.083, 0.625, 15.912], [5.54, 0.105, 16.423], [9.348, 9.369, 14.113], [2.38, 8.063, 19.12], [7.303, 4.942, 12.328]]}, "run_times": ["melt and quench of 2 cells with the learned potential PET-MAD, 64 runs (166 atoms): 2,287 to 4,981 s each on 4 vCPUs (AMD EPYC, Intel Xeon).", "r²SCAN relaxation, 128 runs (166 atoms): 161 to 1,592 s each on 16 vCPUs (AMD EPYC, Intel Xeon).", "HSE06 single point, 4 runs (166 atoms): 442 to 631 s each on 16 vCPUs (AMD EPYC)."]}